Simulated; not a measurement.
{"formula": "LaAuZn3", "space_group": "I4mm", "property": "Mössbauer parameters", "of": {"nucleus": "197Au"}, "method": {"name": "r²SCAN", "program": "dft", "known_error": "Those of linear gold(I) were 11 to 38% too small, and those of square-planar gold(III) up to 1.9 mm/s off, most of all where the measured one is near zero."}, "notes": ["Spin–orbit coupling is left out, which can move the gradients at and beside Au. In our tests it moved some heavy elements' by next to nothing, and Bi's in Bi₂Se₃ by over half.", "The line was fitted to shifts from −1.47 to +2.45 mm/s, so one outside that range may be further off."], "structure": {"cell": {"a": 4.308, "c": 10.811}, "sites": [["La", "2a", 0, 0, 0], ["Au", "2a", 0, 0, 0.3838], ["Zn", "2a", 0, 0, 0.6217], ["Zn", "4b", 0, 0.5, 0.2442]], "relaxed_in": "r²SCAN", "starting_structure": "a calculated one from the Alexandria database"}, "values": {"sites": {"Au": {"isomer_shift_mm_per_s": null, "quadrupole_splitting_mm_per_s": -0.72, "Vzz_1e21_V_per_m2": -6.8, "asymmetry": 0, "Vzz_axis": "along c (towards a neighbouring Zn)"}}}, "ground_state": {"method": "r²SCAN", "program": "dft", "energy_above_hull_meV_per_atom": 19, "magnetic_order": "none"}, "notes_on_the_results": {"notes": ["The parameters are for atoms at rest. Velocities are for the γ ray of 77.3 keV. The splitting has the sign of eQVzz, for the ground level's tabulated quadrupole moment Q of +547 mb (Stone, IAEA, INDC(NDS)-0833, 2021).", "At Au the isomer shift comes out as +5.20 mm/s.", "By Löwdin's projections in the DFT code, Au's d orbitals hold 9.69 electrons, and dxy + dx²−y² − (dxz + dyz)/2 − dz² is −0.02, with z along the axis of Vzz. These counts move charge from anions to cations, so they compare only between sites with like neighbours, and to about 0.03 electron. A positive imbalance makes Vzz more positive, but uneven p orbitals, which aren't counted, often outweigh it.", "The isomer shift is against a source in Pt, from the density at the nucleus by a straight line that is fitted to the measured shifts of 12 sites. It misses those by nearly a fifth of their range, so the shift isn't given as a value."]}, "run_times": {"this_property": ["r²SCAN single point with electric field gradients (5 atoms, 4,000 k-points): 26 s on 4 vCPUs (Intel Xeon).", "r²SCAN single point with electric field gradients on a coarser k-mesh as a check (5 atoms, 1,944 k-points): 36 s on 4 vCPUs (Intel Xeon).", "r²SCAN single point (5 atoms, 864 k-points): 19 s on 4 vCPUs (AMD EPYC).", "Together these used 5.4 vCPU-minutes."]}}